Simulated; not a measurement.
{"formula": "K2S2O7", "space_group": "C2/c", "property": "effective masses", "method": {"name": "r²SCAN without spin–orbit coupling or phonons, as the bare bands' conductivity masses, averaged over each edge's carriers at 300 K", "program": "The DFT code and BoltzTraP2 26.3.1", "known_error": "We have no test on bands as narrow as its holes', whose masses depend strongly on the functional, and whose real carriers often hop as small polarons, while in our tests the electrons' masses of 12 semiconductors were 8% off HSE06's."}, "notes": ["A carrier's mass is the harmonic mean over directions.", "The distance to the next band is the least at one k-point, among the states within 0.1 eV of the edge.", "A density-of-states mass gives the effective density of states at 300 K, and can lie under the conductivity mass where a band isn't parabolic.", "Values are capped at 50 mₑ. A heavier mass is only rough, and the interpolation's noise can make it far too light.", "Coordinates of k are in the reciprocal axes of the conventional cell.", "The remaining notes are on the crystal's structure and ground state.", "The gap in r²SCAN is typically 20 to 30% too narrow, by our tests."], "values": {"electron_mass_mₑ": 0.59, "electron_masses_by_direction_mₑ": {"at 2° from [101]": 0.48, "along b": 0.66, "at 27° from [10−1]": 0.68}, "electron_density_of_states_mass_mₑ": 0.59, "effective_density_of_conduction_states_at_300_K_per_cm3": 1.1e+19, "conduction_bottom_at": "Γ", "distance_to_the_next_conduction_band_eV": 1.08, "hole_mass_mₑ": 31, "hole_masses_by_direction_mₑ": {"along c": 16, "along b": 39, "normal to the bc plane": "over 50"}, "hole_density_of_states_mass_mₑ": 27, "effective_density_of_valence_states_at_300_K_per_cm3": 3.5e+21, "valence_top_at": "near k = (0.38, 0.44, 0.24)", "distance_to_the_next_valence_band_eV": 0.0}, "structure": {"cell": {"a": 12.313, "b": 7.302, "c": 7.287, "beta": 93.51}, "sites": [["K", "8f", 0.1469, 0.1479, 0.3567], ["S", "8f", 0.1026, 0.3188, 0.8608], ["O", "4e", 0, 0.5757, 0.25], ["O", "8f", 0.0568, 0.2108, 0.0045], ["O", "8f", 0.1525, 0.2056, 0.725], ["O", "8f", 0.1681, 0.473, 0.9238]], "relaxed_in": "r²SCAN", "starting_structure": "a calculated one from the Materials Project"}, "ground_state": {"method": "r²SCAN", "program": "dft", "energy_above_hull_meV_per_atom": 0, "magnetic_order": "none"}, "notes_on_the_results": {"notes": ["Holes, whose edge lies at a point near k = (0.38, 0.44, 0.24): 15.6 mₑ along c, 39.4 along b and 170 normal to the bc plane, with a harmonic mean of 31.4. Their density-of-states mass, with all bands and valleys, is 27.1 mₑ. At the edge's own wavevector, the next band lies 0.07 eV lower. Among the states within 0.1 eV of the edge, that vertical distance falls to zero."]}, "run_times": {"this_property": ["r²SCAN single point with band energies, 5 runs (22 atoms, 36 k-points): from 11 s (bands at 53 k-points) to 28 s (bands at 320 k-points) on 16 vCPUs (AMD EPYC), summing to 1.7 min.", "r²SCAN single point with band energies (22 atoms, 36 k-points, bands at 1 k-point): 12 s on 4 vCPUs (AMD EPYC).", "BoltzTraP2, band interpolation and Boltzmann transport (22 atoms, 7 bands, 470 irreducible k-points): 7 s on 4 vCPUs (AMD EPYC).", "Together these used 28 vCPU-minutes."]}}